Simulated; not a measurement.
{"formula": "CsRbCuAs", "space_group": "Ama2", "property": "spin–orbit splittings at the band edges", "method": {"name": "r²SCAN with spin–orbit coupling", "program": "dft", "known_error": "In our tests on 11 semiconductors with no atom heavier than tellurium, r²SCAN's split-off energies were typically 5% under the measured ones (in Carrier and Wei, arXiv:cond-mat/0403409), while its gaps are usually too narrow, and its spin splittings have had only one test against measurement (Sakano et al., arXiv:1205.3005)."}, "notes": ["The bands, and so the gap, were made self-consistent with spin–orbit coupling, with no atom moved.", "Coordinates of k are in the reciprocal axes of the conventional cell.", "The remaining notes are on the crystal's structure and ground state.", "The gap in r²SCAN+rVV10 is typically 20 to 30% too narrow, by our tests."], "caution": "The crystal's structure or ground state is in some doubt; see the notes after the results.", "structure": {"cell": {"a": 6.253, "b": 7.598, "c": 10.819}, "sites": [["Cs", "4b", 0.25, 0.1535, 0], ["Rb", "4b", 0.25, 0.1544, 0.3341], ["Cu", "4a", 0, 0, 0.672], ["As", "4b", 0.25, 0.2249, 0.6649]], "relaxed_in": "r²SCAN+rVV10", "starting_structure": "a calculated one from the Open Quantum Materials Database"}, "values": {"r²SCAN_gap_without_the_coupling_eV": 1.44, "r²SCAN_gap_with_the_coupling_eV": 1.43, "valence_top_at": "near k = (0, 0.02, 0)", "conduction_bottom_at": "near k = (0, 0.02, 0)", "valence_spin_splitting_meV": 3, "valence_spin_splitting_coefficient_α_eV_Å": 0.07, "conduction_spin_splitting_meV": 3}, "ground_state": {"method": "r²SCAN+rVV10", "program": "dft", "energy_above_hull_meV_per_atom": 12, "magnetic_order": "none"}, "notes_on_the_results": {"notes": ["Without the coupling, neither edge is a threefold level that lies clear of the other bands, so no split-off energy is given.", "Spins at the valence edge: the band's two branches lie 2.6 meV apart. The edge lies 0.017 Å⁻¹ from Γ, where time reversal makes them meet, and under 1 meV higher than the band there. Near Γ they part by 2αk, with a linear coefficient α of 0.07 eV Å along [0 1 0], under 0.05 along [1 0 0], and next to nothing at right angles to both. The spins turn the opposite way to k as k goes round the point, in Dresselhaus's pattern. Their component along any one axis makes up at most 79% of their squared length, with each direction of k weighted by its splitting squared. Rashba's pattern makes up 10% of the spins' squared length, with the same weights.", "Spins at the conduction edge: the band's two branches lie 2.7 meV apart. The edge lies 0.017 Å⁻¹ from Γ, where time reversal makes them meet, and 1.8 meV lower than the band there. At Γ another level lies only 3.4 meV away, so no one linear coefficient describes it. In the directions that were tried, a step of 0.004 Å⁻¹ parts the two levels nearest the gap as an α of up to 0.23 eV Å would, which doesn't count.", "The remaining notes are on the crystal's structure and ground state.", "The crystal lies 12 meV per atom above another structure of this formula, one from OQMD in space group P2_1/m."]}, "run_times": {"this_property": ["r²SCAN single point, 2 runs (8 atoms): 11 s (36 k-points) and 27 s (150 k-points) on 4 vCPUs (Intel Xeon).", "r²SCAN single point with band energies, 2 runs (8 atoms, 36 k-points): 24 s (bands at 56 k-points) and 24 s (bands at 30 k-points) on 4 vCPUs (Intel Xeon).", "r²SCAN+SOC single point with band energies (8 atoms, 36 k-points, with a search for the band edges over many further k-points): 44 s on 16 vCPUs (Intel Xeon).", "Together these used 17 vCPU-minutes."]}}